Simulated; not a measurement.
{"formula": "Mg4AgAu15", "space_group": "P4/mmm", "property": "orbital make-up of the electronic states", "method": {"name": "r²SCAN, with Löwdin's projections of the states", "program": "our DFT code", "known_error": "In our tests on 61 crystals, our DFT code and VASP agreed within 0.05 eV on a centre and 1 point on a share nine times in ten, but another choice of orbitals often changes a share by 10 to 60% of itself, and typically moves a centre by 0.1 eV, or by 0.3 for an early metal's d and 0.7 for a metal's p."}, "notes": ["Our DFT code projects the states on free atoms' orbitals, made orthogonal by Löwdin's method, and our own script averages over energy, so counts and shares are approximate.", "A shell's centre is the mean energy of the middle 80% of its filled states, over all its element's atoms, and its marks are the means around their 10% and 90% points. Its count includes its share of the bonds, so a formally empty shell has one too.", "Energies are from the Fermi level, and states are counted down to −12 eV. A shell may have gaps between its marks, so its centre is a mean and needn't be a level. Weight in a distant band can pull a mark far out, and the centre too.", "Densities of states are of both spins, and are converged to about 5%, except beside narrow peaks and in dips. Those at the Fermi level are averaged over about 0.1 eV, so beside a steep edge they take in its tail.", "These states are calculated without spin–orbit coupling, which would split Au 5d."], "caution": "Some of these results are doubtful; see the notes after them.", "structure": {"cell": {"a": 4.107, "c": 20.531}, "sites": [["Mg", "2g", 0, 0, 0.1992], ["Mg", "2g", 0, 0, 0.4], ["Ag", "1a", 0, 0, 0], ["Au", "1c", 0.5, 0.5, 0], ["Au", "2e", 0, 0.5, 0.5], ["Au", "2h", 0.5, 0.5, 0.2007], ["Au", "2h", 0.5, 0.5, 0.4001], ["Au", "4i", 0, 0.5, 0.1016], ["Au", "4i", 0, 0.5, 0.3002]], "relaxed_in": "r²SCAN", "starting_structure": "a calculated one from the Alexandria database"}, "values": {"filled_shells": {"Ag 4d": {"electrons_per_atom": 9.9, "centre_eV": -4.6, "lower_mark_eV": -6.4, "upper_mark_eV": -3.0}, "Au 5d": {"electrons_per_atom": 9.8, "centre_eV": -4.75, "lower_mark_eV": -6.5, "upper_mark_eV": -2.9}}, "states_at_the_fermi_level_per_eV_per_atom": 0.27, "mean_states_per_eV_per_atom_in_ranges_from_the_fermi_level": {"−1.5 to 0 eV": 0.24, "−0.3 to 0 eV": 0.28, "0 to 0.3 eV": 0.29, "0 to 1.5 eV": 0.27}, "shares_at_the_fermi_level_percent": {"Au 5d": 23, "Ag 4d": 1, "the rest": 77}, "states_at_the_fermi_level_per_eV_per_atom_of_its_element": {"Ag 4d": 0.03, "Au 5d": 0.083}}, "ground_state": {"method": "r²SCAN", "program": "our DFT code", "energy_above_hull_meV_per_atom": 14, "magnetic_order": "none"}, "notes_on_the_results": {"notes": ["Within 1.5 eV of the Fermi level the density of states, per eV and atom and averaged over about 0.1 eV, is highest (0.34) at −0.40 eV. Within 1.5 eV of the Fermi level it is lowest (0.14) at −0.95 eV.", "The rest of the states lies in shells that aren't named, such as most elements' outer s, or in no orbital, as between the atoms. At the Fermi level it is so large that the named shells are a poor description. Most metals' empty p shells aren't projected on, so their neighbours' counts and shares take in part of that weight."]}, "run_times": {"this_property": ["Our DFT code, r²SCAN single point with density of states (20 atoms, 243 k-points, 1,024-point k-mesh for the density of states): 85 s on 16 vCPUs (Intel Xeon)."]}}